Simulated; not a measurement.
{"property": "local vibrational modes of a defect", "host": "germanium", "formula": "Ge", "defect": "P on a site of Ge", "symbol": "P_Ge", "charge": "+1", "space_group_of_the_host": "Fd-3m", "series": ["Local modes of an atom on a site of Ge in germanium", "Local modes of P_Ge in germanium, by charge", "Local modes of P_Ge(+1) across hosts"], "method": "Every value is calculated by DFT, and not measured, in the plane-wave PAW program VASP 6.6.1, and is in the meta-GGA r²SCAN unless it's under another method's name. The cell has 64 sites, on the measured lattice (at 298 K, doi:10.1107/S0021889875010965), with a shifted 2×2×2 k-mesh, a cutoff of 500 eV and the PAW files Ge_d and P_GW. Its charge has a uniform background, and its forces no correction for that. Each run began with a rough one in PBEsol, from neutral atoms, whose mismatch in charge can set off a BRMIX warning there. The form and spin that it starts from were the lowest at this charge in HSE06, in a search of many sites, shapes and spins in our DFT code, on an earlier build, in which this charge is stable for some Fermi levels. That leaves out states whose carrier spreads into the host's bands. Such a search misses a lower form in about 4% of cases. r²SCAN relaxed that start, and moved the light atom (P#1) by ±0.02 Å along three axes. The other force constants began as the perfect supercell's in r²SCAN, with guessed springs for new bonds. Those that a local mode needs were then calculated, by further moves along it, until at least 95% of it lay along calculated moves. That analysis is by our own code. To compare methods, r²SCAN, the screened hybrid HSE06 and the GGAs PBEsol and RPBE were each set to relax the defect in a cell of 64 sites with one k-point, and to move it there along the highest of those modes, up to three (only the highest of a degenerate set), allowing for a small change in their shape. All keep that one lattice. Each method's own would change its values. There is no dispersion term, spin–orbit coupling, temperature or zero-point expansion of the lattice.", "lab_check": "For modes of heavier atoms, r²SCAN passed a check against 45 measured lines in semiconductors, with none in an oxide. It found no mode for one. Its harmonic values of the rest were 2.0% off on average and 9% at worst, and its changes between defects in one host were 8% off, with the right sign in 269 of the 270 that were over 3%. HSE06 was about 2% off, and PBEsol and RPBE 3 to 4% too low. Over both H and heavier atoms, 45 isotope shifts were 4.6% off. Most of the measured lines were read in abstracts, reviews and tables, and no mode in a gap of the host's bands was among them.", "known_error": "No larger cell was tried in this host. In silicon, a cell of this size with this k-mesh mostly gave wavenumbers up to 3% lower than one of 216 sites, and another structure for H beside Pt or Ag. Harder PAW files at 950 eV changed 115 defects' modes by 0.5% on average and 7% at most. Moving every atom changed three defects' by at most 0.2%. A mode near a band's edge can count as local in one cell and not in another, and one can be missed if it's weakly localised, above all in a gap, or if it lies mostly on a displaced neighbour. Under 1,000 cm⁻¹ HSE06's values, which come from its forces, are now and then rough. ", "definitions": "A local mode here lies outside the perfect crystal's phonon bands (over 1% above their top, or in a gap and 2.5% clear of them), and has at least 30% of its kinetic energy on the light atoms and their neighbours. The defect's other atoms may have modes of their own, which are given apart, and only where they were calculated and lie over 2% above the bands. The point group is that of the atoms within about 3 Å of the defect, to 0.05 Å. Modes that it makes degenerate are given as one, at their mean, since the cell's shape and its k-points can split them, and can lower the point group too. Wavenumbers are harmonic unless they're called anharmonic, and are for each element's commonest isotope. Whether a mode shows in infrared absorption or Raman scattering isn't calculated. A light atom's force constants and own wavenumbers are with every other atom held, along its three principal axes, and aren't lines of a spectrum. Its quartiles are those of the wavenumbers among which its kinetic energy along that axis is shared once all atoms move. Inside the host's bands these are rough, since they rest mostly on the perfect crystal's force constants, and are no sharp lines. A small v is a vacancy.", "structure_in_r²SCAN": {"shape": "One P lies on a 4-fold site of Ge, with 4 Ge at 2.42 Å.", "point_group": "Td", "atoms_Å": {"P#1": "0.000 0.000 0.000", "Ge#2": "-1.397 1.399 -1.398", "Ge#3": "-1.398 -1.398 1.398", "Ge#4": "1.398 1.398 1.398", "Ge#5": "1.398 -1.397 -1.398"}, "largest_force_left_eV/Å": 0.006}, "electrons_in_r²SCAN": {"net_spin_μB": 0, "least_gap_within_one_spin_at_the_k_point_eV": 0.87, "energies_of_other_net_spins_above_it_unrelaxed_with_64_sites_and_one_k_point_eV": {"2 μB": 0.78}}, "top_of_the_host's_phonon_bands_in_r²SCAN": "297 cm⁻¹, from the force constants of a perfect cell of 216 sites.", "local_modes": [{"r²SCAN_wavenumber_cm⁻¹": 337, "degeneracy": 3, "split_in_this_cell_into_cm⁻¹": [337, 337, 337], "lies": "14% above the host's phonon bands", "shares_of_its_kinetic_energy": {"P#1": 0.77, "Ge#2": 0.05, "Ge#3": 0.05, "Ge#4": 0.05, "Ge#5": 0.05}, "by_method_with_64_sites_and_one_k_point_cm⁻¹": {"r²SCAN": 336, "HSE06": 345, "PBEsol": 329, "RPBE": 337}, "methods'_range_as_%_of_their_mean": 4.7}], "light_atoms_in_r²SCAN": [{"atom": "P#1", "neighbours_Å": {"Ge#3": 2.421, "Ge#5": 2.421, "Ge#4": 2.421, "Ge#2": 2.421}, "principal_axes": [{"axis": "-0.99 -0.01 0.14", "force_constant_eV/Å²": 10.8, "own_wavenumber_cm⁻¹": 308, "quartiles_cm⁻¹": [340, 340, 340]}, {"axis": "0.10 -0.72 0.68", "force_constant_eV/Å²": 10.8, "own_wavenumber_cm⁻¹": 308, "quartiles_cm⁻¹": [340, 340, 340]}, {"axis": "0.09 0.69 0.72", "force_constant_eV/Å²": 10.8, "own_wavenumber_cm⁻¹": 308, "quartiles_cm⁻¹": [340, 340, 340]}]}], "bonds_by_method_with_64_sites_and_one_k_point_Å": {"mean from P#1 to Ge#3, Ge#5, Ge#4 and Ge#2": {"r²SCAN": 2.421, "HSE06": 2.421, "PBEsol": 2.422, "RPBE": 2.419}}, "host_crystal": {"primitive_cell_Å": ["0.0000 2.8289 -2.8289", "-2.8285 -2.8288 0.0000", "0.0000 2.8289 2.8289"], "supercell_matrices": {"64 sites": [[2, 4, 2], [2, 0, 2], [2, 0, -2]]}}, "run_times": ["r²SCAN relaxation, force constants and local modes, in VASP, in the small cell, on a 2×2×2 k-mesh (64 atoms): 3,764 s on 32 vCPUs (Intel Xeon).", "r²SCAN relaxation and displacements, in VASP, in the small cell (64 atoms): 877 s on 16 vCPUs (AMD EPYC).", "HSE06 relaxation and displacements, in VASP, in the small cell (64 atoms): 1,737 s on 32 vCPUs (AMD EPYC).", "PBEsol relaxation and displacements, in VASP, in the small cell (64 atoms): 810 s on 16 vCPUs (AMD EPYC).", "RPBE relaxation and displacements, in VASP, in the small cell (64 atoms): 492 s on 16 vCPUs (AMD EPYC).", "r²SCAN single point at another spin, in VASP, in the small cell (64 atoms): 280 s on 32 vCPUs (Intel Xeon)."]}